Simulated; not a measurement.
{"formula": "SrMoO4", "space_group": "P2_1/c", "property": "point defect", "of": {"defect": "Sr on Mo's site"}, "method": {"name": "r²SCAN supercell at one k-point, searched from several starting structures in PBEsol, corrected for its size, and set against HSE06's band edges", "program": "VASP 6.6.1, with our DFT code for the band edges and the permittivity, and pydefect 0.10.1 for the correction"}, "notes": ["Charges from +2 to −4 were calculated, in a supercell of 72 atoms whose images lie 10.3 Å apart. There, at one mean-value k-point, away from Γ, VASP relaxed 22 defect structures with PBEsol, and then, with r²SCAN, the best at each charge that the defect held. A relaxation stops, often at its first step in the second functional, once it is predicted to gain under 4 meV more in the first or 8 meV in the second, and that gain is counted. One that runs out of steps may have up to 50 meV left. The size correction (after Kumagai and Oba) uses a static permittivity of 7.6 to 11.5 by axis.", "Each charge's spin was chosen at a k-point that splits degenerate levels, and in PBEsol unless another came close there, so a higher one may be the true one. This Sr has no valence electron left to give once the defect's charge is −4, so at 0 the further holes are on the host's atoms. Only the nearest neighbours are listed, so longer bonds may be left out.", "The remaining notes are on the crystal's structure and ground state.", "In a wide-gap oxide of Ti, V, Nb, Ta, Mo or W, the gap in r²SCAN is typically 0 to 15% below the measured edge of absorption, by our tests."], "caution": "Some of these results are doubtful; see the notes after them.", "values": {"stable_charges": null, "transition_levels": null, "formation_energy_with_fermi_level_at_valence_band_top_eV": null, "formation_energy_with_fermi_level_in_mid_gap_eV": null}, "structure": {"cell": {"a": 7.088, "b": 7.521, "c": 8.726, "beta": 126.66}, "sites": [["Sr", "4e", 0.1727, 0.1522, 0.2731], ["Mo", "4e", 0.3152, 0.6653, 0.1965], ["O", "4e", 0.1239, 0.6498, 0.6116], ["O", "4e", 0.1845, 0.0025, 0.7486], ["O", "4e", 0.3373, 0.6043, 0.0128], ["O", "4e", 0.392, 0.2188, 0.113]], "relaxed_in": "r²SCAN", "starting_structure": "a guess, made by putting other elements into another crystal's structure, and relaxing or resizing it with learned potentials"}, "ground_state": {"method": "r²SCAN", "program": "our DFT code", "energy_above_hull_meV_per_atom": 53, "magnetic_order": "none"}, "notes_on_the_results": {"notes": ["The band edges are HSE06's, by our DFT code, 5.7 eV apart. Aligned by the mean electrostatic potential, HSE06's valence-band top lies 0.71 eV below r²SCAN's, and its conduction-band bottom 0.40 eV above r²SCAN's, whose gap is 4.64 eV with the supercell's settings. Unless it is said below, a deep level stays put while those edges move, so its depth changes by that edge's shift.", "The defect's levels aren't settled, since at a charge of +2, 0, −2 and −4 the whole cell rearranged. Started from the same rearrangement, the perfect supercell gains nothing that matters in PBEsol, so the rearrangement is the defect's own, and reaches too far for this cell.", "The study goes on without counting those runs of the defect, so none of the numbers below is settled. That leaves no calculated state at a charge of +2 and −4, though one there may be stable. It may lie far lower, so any formation energy below may be far too high, and any charge beyond those that were calculated is a guess. As the Fermi level rises through the gap, the defect's charge goes from +1 to 0, then −2, then −3. (+1/0) lies 3.09 eV above the valence-band top and 2.66 eV below the conduction-band bottom. (0/−2) lies 3.46 eV above the valence-band top and 2.28 eV below the conduction-band bottom. It takes more than one electron at once (negative U), and there the charge −1 lies 0.23 eV higher. (−2/−3) lies 3.52 eV above the valence-band top and 2.22 eV below the conduction-band bottom.", "At a charge of −3, with one unpaired electron and 86% of the atoms' spin on one O, it has 5 O at 2.28 to 2.67 Å, where Mo had 4 O at 1.77 Å, and lies 0.5 Å off the site, and 2 O atoms have moved 0.9 to 1.1 Å away from the defect's site. At a charge of −2, with two unpaired electrons and 89% of the atoms' spin on three O, it has 5 O at 2.26 to 2.60 Å, where Mo had 4 O at 1.77 Å, and lies 0.5 Å off the site, and 2 O atoms have moved 0.9 to 1.2 Å away from the defect's site. At a charge of 0, it has 6 O at 2.36 to 2.88 Å, where Mo had 4 O at 1.77 Å (of which 1 O is now 3.50 Å away), and lies 0.9 Å off the site, and one O atom has moved 2.1 Å away from the defect's site, and two O have formed a bond of 1.50 Å. At a charge of +1, with one unpaired electron and 95% of the atoms' spin on two O, it has 6 O at 2.35 to 2.85 Å, where Mo had 4 O at 1.77 Å (of which 1 O is now 3.51 Å away), and lies 1.2 Å off the site, and one O atom has moved 2.2 Å away from the defect's site, and two O have formed a bond of 1.36 Å.", "Formation energy, not settled: 5.23 eV with the Fermi level in mid-gap (2.36 eV at the valence-band top and −1.35 eV at the conduction-band bottom), under the conditions of growth that favour the defect most, with chemical potentials, counted from the elements at 0 K, of −5.11 eV for Sr and −6.80 eV for Mo, in equilibrium with O₂ gas at 1000 K and 1 bar and solid Sr₃MoO₆ (structure by analogy). Under the conditions that favour it least, it costs 5.35 eV more. Where the energy is below zero, the defect would form until it had moved the Fermi level.", "At a charge of 0 the defect can capture a hole from the valence-band top, which frees 3.09 eV. Its luminescence isn't settled, since its levels aren't, so these numbers are only for information. The atoms then move, by 8.4 amu^½ Å in mass-weighted distance, and give 1.40 eV to phonons, so the emission peaks at 1.69 eV. Of that relaxation, 0.36 eV is the correction for the cell's size, mostly for the ions' polarisation beyond it. The motion and its forces are only those within the cell. By the forces that set off that motion, the phonons' mean energy is 44 meV, and so the Huang–Rhys factor is 32. That makes the band 0.58 eV wide at half its height in the cold, and 0.70 eV at 300 K. The two states' parabolas cross 0.51 eV up, which is the classical barrier to capture without light. Any error in HSE06's gap passes into these energies.", "At a charge of +2, 0, −1, −2 and −4 at least one starting structure didn't settle, or rearranged the whole cell, and is left out.", "These further numbers aren't settled. States at a charge of +2, 0, −2 and −4 aren't counted, since the whole cell rearranged. If they are counted, then by r²SCAN's own states, at +2, +1, 0, −1, −2, −3 and −4, (+2/+1) lies 1.68 eV above the valence-band top, (+1/0) lies 2.36 eV above the valence-band top, (0/−4) lies 2.23 eV below the conduction-band bottom and the uncounted state at a charge of −2 misses being stable by 0.34 eV. The formation energy in mid-gap is then 4.72 eV, under the conditions of growth that favour the defect most.", "The remaining notes are on the crystal's structure and ground state.", "The crystal lies 53 meV per atom above another structure of this formula, one from the Materials Project in space group I4_1/a."], "on_the_method": {"known_error": "This sort of defect wasn't checked systematically, but donors' levels deeper than 0.1 eV were 0.4 eV from measured ones on average, and anion vacancies' 0.6 eV; formation energies were 0.5 eV off for Schottky and Frenkel pairs, nearly all in halides, and a like calculation of neutral oxygen vacancies was 0.8 eV off."}}, "run_times": {"this_property": ["Our DFT code, r²SCAN single point (24 atoms, 30 k-points): 12 s on 4 vCPUs (AMD EPYC).", "Our DFT code, HSE06 single point with band energies (24 atoms, 20 k-points, bands at 5 k-points): 2.6 min on 16 vCPUs (AMD EPYC).", "Our DFT code, r²SCAN single point with band energies (24 atoms, 48 k-points, bands at 4 k-points): 15 s on 4 vCPUs (AMD EPYC).", "Our DFT code, r²SCAN DFPT Γ-point phonons, permittivity and Born charges with their ground state (24 atoms, 30 k-points, further k-points of its own for the field's response): 71 s on 16 vCPUs (AMD EPYC).", "pydefect, finite-size charge corrections, 27 runs: 2 to 3 s each on 4 vCPUs, summing to 58 s.", "Its runs, timed or not, include those on the perfect crystal, and any on an element, but not those behind its hull of competing phases."]}}